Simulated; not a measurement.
{"formula": "Sr4Fe3RuO12", "space_group": "P4/mmm", "property": "surface energy and work function", "of": {"face": "(1 1 0)", "terminations": ["Fe3RuO8, with Sr4O4 at 1.94 Å beneath it as cut", "Sr4O4, with Fe3RuO8 at 1.94 Å beneath it as cut"]}, "method": {"name": "r²SCAN on a slab", "program": "dft", "known_error": "In our r²SCAN tests on four faces of Fe and Ni, work functions were 0.25 to 1.0 eV too low, and Fe's mean surface energy matched measurement; other magnets' are untested."}, "notes": ["The slab was started in the crystal's magnetic order, and no other was tried at the face.", "The surface stress is rough: in our test on one face of a metal, it went from 0.8 to 1.9 N/m with the mesh and the thickness.", "The moments are sizes, for each element's outermost atoms, however deep those lie. Each is within a sphere whose radius is about 0.4 of its atom's shortest bond, so a change in that bond at the face changes the value by that alone.", "The cut breaks 26.7 Sr–O (2.70 to 2.78 Å), 5.0 Fe–O (1.90 to 1.98 Å) and 1.7 Ru–O (1.92 Å) bonds per nm², for the two new faces together.", "The slab's two sides differ, so its energy and stress are their means, and any pair of numbers is in the order of the terminations.", "The slab's atoms weren't shaken in DFT, so any distortion that orders the orbitals at the face may have been missed. In our tests with a U on six faces whose ions have a choice of orbitals, shaking lowered two surface energies, by 12 and 23%.", "The slab is bare and stoichiometric. A learned potential (PET-OMat) chose its cut and starting positions, from which r²SCAN relaxed it, with its middle held. A reconstruction may have been missed, and no other thickness was tried.", "The remaining notes are on the crystal's structure and ground state.", "Without a U, r²SCAN can turn an insulating oxide or halide with moments into a metal.", "r²SCAN can give a metal moments that are too large, or that the real one lacks, and can choose the wrong order."], "caution": "Some of these results are doubtful; see the notes after them.", "values": {"mean_surface_energy_J_per_m2": 1.21, "work_function_eV": [5.77, 2.83], "mean_tensile_surface_stress_averaged_over_directions_N_per_m": 2.6, "outer_atoms_move_out_from_slab_middle_A": [{"Fe": -0.08, "Ru": -0.03, "O": {"least": -0.09, "greatest": 0.09}}, {"O": 0.04, "Sr": -0.19}], "moment_within_spheres_of_topmost_atoms_μB": [{"Fe": {"least": 3, "greatest": 3.62}, "Ru": 1.08}, {"Fe": {"least": 2.92, "greatest": 3.64}, "Ru": 1.37}], "their_moment_within_spheres_in_the_crystal_μB": [{"Fe": {"least": 2.86, "greatest": 3.72}, "Ru": 1.33}, {"Fe": {"least": 2.86, "greatest": 3.72}, "Ru": 1.33}]}, "structure": {"cell": {"a": 5.486, "c": 7.738}, "sites": [["Sr", "4i", 0, 0.5, 0.2432], ["Fe", "1a", 0, 0, 0], ["Fe", "1b", 0, 0, 0.5], ["Fe", "1c", 0.5, 0.5, 0], ["Ru", "1d", 0.5, 0.5, 0.5], ["O", "2g", 0, 0, 0.2421], ["O", "2h", 0.5, 0.5, 0.2502], ["O", "4j", 0.2451, 0.2451, 0], ["O", "4k", 0.2522, 0.2522, 0.5]], "relaxed_in": "r²SCAN", "starting_structure": "a guess, made by putting other elements into another crystal's structure, and relaxing or resizing it with learned potentials", "slab": {"atoms": 60, "thickness_A": 11.6, "surface_cell": {"a": 7.76, "b": 7.74, "gamma": 90.0}}}, "ground_state": {"method": "r²SCAN", "program": "dft", "energy_above_hull_meV_per_atom": 5, "magnetic_order": "ferrimagnetic"}, "notes_on_the_results": {"notes": ["In r²SCAN+U (U = 2.5 eV on Fe) the crystal is a metal. Here it's relaxed and cut without the U, which our slabs keep only for closed shells, or for magnets with a clear gap. The slab's d or f electrons may still have settled in other orbitals than the crystal's, which isn't checked directly.", "The remaining notes are on the crystal's structure and ground state.", "The ground state leaves out spin–orbit coupling, which is strong on Ru, and can change or remove the moments, and with them the order and any gap."]}, "run_times": {"this_property": ["The learned potential PET-OMat, first guess at the structure, which DFT may not use (20 atoms): 13 s on 4 vCPUs (AMD EPYC).", "The learned potential PET-OMat, screening and relaxations of candidate slabs, 5 runs: from 72 s (at most 96 atoms, 1 face) to 4.1 min (at most 159 atoms, 4 faces) on 16 vCPUs, summing to 12 min.", "r²SCAN relaxation in a fixed cell, 4 runs (spin-polarised, cell with vacuum): from 72 s (40 atoms, 49 k-points, 7 steps) to 5.6 min (60 atoms, 25 k-points, 10 steps) on 16 vCPUs (Intel Xeon), summing to 13 min.", "r²SCAN single point, 7 runs (spin-polarised): from 46 s (20 atoms, 900 k-points) to 4.6 min (40 atoms, 70 k-points, cell with vacuum) on 16 vCPUs (Intel Xeon), summing to 15 min.", "Together these used 11 vCPU-hours.", "These runs were for 4 cuts of its faces together."]}}